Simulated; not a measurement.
{"formula": "CaAl2SiO6", "space_group": "P1", "property": "orbital make-up of the electronic states", "method": {"name": "r²SCAN, with Löwdin's projections of the states", "program": "our DFT code", "known_error": "In our tests on 61 crystals, our DFT code and VASP agreed within 0.05 eV on a centre and 1 point on a share nine times in ten, but another choice of orbitals often changes a share by 10 to 60% of itself, and typically moves a centre by 0.1 eV, or by 0.3 for an early metal's d and 0.7 for a metal's p."}, "notes": ["Our DFT code projects the states on free atoms' orbitals, made orthogonal by Löwdin's method, and our own script averages over energy, so counts and shares are approximate.", "A shell's centre is the mean energy of the middle 80% of its filled states, over all its element's atoms, and its marks are the means around their 10% and 90% points. Its count includes its share of the bonds, so a formally empty shell has one too.", "What a shell has below the lowest energy that is counted, as in the 2s bands of N, O and F, is left out, so its count can be short.", "Energies are from the valence-band top, and states are counted down to −12 eV. A shell may have gaps between its marks, so its centre is a mean and needn't be a level. Weight in a distant band can pull a mark far out, and the centre too.", "The shares of the highest filled and the lowest empty state are means over any states that are degenerate with them. Those within 0.3 eV can differ, since a flatter band nearby can outweigh that state.", "The empty d shell of Ca is projected on for the shares, and not for the counts.", "The d shell of Ca is wide enough to take in part of the neighbours' states, so its weight in the filled states can be too high.", "The remaining notes are on the crystal's structure and ground state.", "The gap in r²SCAN is typically 20 to 30% too narrow, by our tests."], "caution": "Some of these results are doubtful; see the notes after them.", "values": {"filled_shells": {"Al 3p": {"electrons_per_atom": 0.7, "centre_eV": -3.8, "lower_mark_eV": -5.7, "upper_mark_eV": -1.6}, "Si 3p": {"electrons_per_atom": 0.9, "centre_eV": -4.63, "lower_mark_eV": -5.9, "upper_mark_eV": -2.5}, "O 2p": {"electrons_per_atom": 5.2, "centre_eV": -2.66, "lower_mark_eV": -5.6, "upper_mark_eV": -0.7}}, "shares_within_0.3_eV_of_the_valence_band_top_percent": {"O 2p": 95, "Al 3p": 2, "Ca 3d": 1, "the rest": 2}, "shares_within_0.3_eV_of_the_conduction_band_bottom_percent": {"Ca 3d": 11, "O 2p": 4, "Al 3p": 3, "Si 3p": 1, "the rest": 81}, "shares_of_the_highest_filled_state_percent": {"O 2p": 96, "Al 3p": 2, "the rest": 2}, "shares_of_the_lowest_empty_state_percent": {"Ca 3d": 9, "O 2p": 2, "Al 3p": 1, "Si 3p": 1, "the rest": 86}}, "structure": {"cell": {"a": 5.28, "b": 8.648, "c": 9.615, "alpha": 90.12, "beta": 106.12, "gamma": 90.59}, "sites": [["Ca", "1a", 0, 0, 0], ["Ca", "1a", -0.0019, 0.4961, 0.502], ["Ca", "1a", 0.5036, 0.8744, 0.498], ["Ca", "1a", 0.5082, 0.3776, 0], ["Al", "1a", 0.0011, 0.5956, -0.0012], ["Al", "1a", 0.0095, 0.0969, 0.498], ["Al", "1a", 0.041, 0.283, 0.2143], ["Al", "1a", 0.4616, 0.5856, 0.2845], ["Al", "1a", 0.4666, 0.0895, 0.7876], ["Al", "1a", 0.4903, 0.2794, 0.5042], ["Al", "1a", 0.5071, 0.7755, 0.0013], ["Al", "1a", 0.5371, 0.5922, 0.715], ["Si", "1a", 0.0355, 0.7859, 0.7089], ["Si", "1a", 0.5391, 0.0876, 0.21], ["Si", "1a", 0.9672, 0.2841, 0.7891], ["Si", "1a", 0.971, 0.7808, 0.2922], ["O", "1a", 0.0557, 0.4548, 0.8552], ["O", "1a", 0.0646, 0.9478, 0.3648], ["O", "1a", 0.1214, 0.7735, 0.8871], ["O", "1a", 0.1233, 0.2648, 0.4017], ["O", "1a", 0.2243, 0.1756, 0.854], ["O", "1a", 0.2254, 0.6701, 0.3566], ["O", "1a", 0.2647, 0.7154, 0.6457], ["O", "1a", 0.2838, 0.1984, 0.1478], ["O", "1a", 0.3669, 0.6097, 0.0953], ["O", "1a", 0.3772, 0.1011, 0.5985], ["O", "1a", 0.4286, 0.4182, 0.6336], ["O", "1a", 0.4418, 0.92, 0.1388], ["O", "1a", 0.5637, 0.4134, 0.3713], ["O", "1a", 0.5724, 0.9203, 0.8775], ["O", "1a", 0.6362, 0.0971, 0.3885], ["O", "1a", 0.6384, 0.6099, 0.9031], ["O", "1a", 0.7394, 0.7088, 0.3542], ["O", "1a", 0.7425, 0.2138, 0.8576], ["O", "1a", 0.7648, 0.1595, 0.1429], ["O", "1a", 0.7766, 0.6756, 0.6431], ["O", "1a", 0.871, 0.265, 0.6114], ["O", "1a", 0.8844, 0.7734, 0.1146], ["O", "1a", 0.9425, 0.4549, 0.1281], ["O", "1a", 0.9484, 0.9533, 0.6366]], "relaxed_in": "r²SCAN", "starting_structure": "a calculated one from the Open Quantum Materials Database"}, "ground_state": {"method": "r²SCAN", "program": "our DFT code", "energy_above_hull_meV_per_atom": 21, "magnetic_order": "none"}, "notes_on_the_results": {"notes": ["The rest of the states lies in shells that aren't named, such as most elements' outer s, or in no orbital, as between the atoms. At the conduction-band bottom it is so large that the named shells are a poor description. Most metals' empty p shells aren't projected on, so their neighbours' counts and shares take in part of that weight."]}, "run_times": {"this_property": ["Our DFT code, r²SCAN single point with density of states, 2 runs (40 atoms, 45 k-points, 462-point k-mesh for the density of states): 3.1 to 4.7 min each on 16 vCPUs (AMD EPYC).", "Of these, the runs added for the analysis of the shells (methods run: r²SCAN) used 75 vCPU-minutes.", "Of these, the runs added for the analysis of the band edges (methods run: r²SCAN) used 49 vCPU-minutes.", "A calculation may also rest on runs that weren't added for it."]}}